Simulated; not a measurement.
{"film": "organosilicate glass (SiCOH) with CH₂ as a quarter of its bridges", "guest": "Pd", "method": "Plane-wave PAW DFT in our DFT code, at Γ, in fixed periodic cells with one added atom of the guest. Many starts were proposed by a learned potential, and r²SCAN found every structure here, with a cutoff of 330 eV, coarse grids and a held total spin. Energies are single points at those structures, with a free spin and the program's search for lower electronic states, in r²SCAN, r²SCAN+rVV10 and PBEsol at 570 eV, and in HSE06 and DD-PBE0 at 510 eV. (The cutoffs are smooth, and the program's warnings quote their upper ends, 10% higher.) Another method may prefer another site, spin or path than r²SCAN's. DD-PBE0 is PBE0 with 1/ε∞ of exact exchange, here 0.44. A full shell with a wide gap was tested for a magnetic state only in r²SCAN. There is no spin–orbit coupling, and no thermal or zero-point term. A cell's highest filled and lowest empty Kohn–Sham levels are given where they lie at the guest, shifted for its images, which can put them outside the gap.", "cells": "The film is modelled by 5 periodic cells, with no surface, which were chosen from 12 for a low energy and a wide gap. Each was built from chosen groups, with no dangling bond, by Wooten, Winer and Weaire's bond switching on our own rough springs, at a chosen 1.75 g/cm³, so its chemistry is assumed, and a deposited film has more defects. The learned potential PET-MAD-S 1.6 then relaxed each, with or without a brief anneal, and kept whichever of 50 or more local disturbances lowered it, and r²SCAN+rVV10 relaxed it to zero stress. This record uses 3 of them.", "check_against_measurements": "We found no measured energy of solution or charge level to check these against. Ten ions' bonds in silica, two silicate glasses and As₂Se₃ were a mean of 3.7% from those in X-ray absorption, and mostly too long, which missed our mark of 3%. The measured ions have compensating charges nearby, which these lack, and six are in a glass of another composition.", "known_errors": "Cells scatter by a median 0.14 eV, and in 10 trials another seed's first search moved the stablest energy by a mean of 0.15 eV (each about 6% of a typical one), and at worst by 0.65 eV. In cells four times as large, 9 energies at charge +1 moved by a mean of 0.02 eV (about 1%), 16 at +2 by 0.10 eV (2%), and 10 at higher charges by 0.25 eV (5%), and at worst by 0.53 eV. About a tenth of charged sites have a potential that is centred away from the guest, and can be further off. VASP's r²SCAN, at the same structures, differed from 21 energies of solution by a mean of 0.04 eV (1.5%). A search twice as hard found a site over 0.1 eV lower for 16 of 81 charges, and ended that much higher for 3. Real films have rarer and deeper sites, and other defects, than a few small cells do, and their density may differ.", "film_alone": {"atoms_in_a_cell": {"Si": 32, "C": 16, "O": 48, "H": 32}, "density_g_per_cm3": 1.85, "r²SCAN_permittivity_at_Γ_as_a_median_of_three_cells": {"static": 3.51, "optical": 2.25}, "gap_at_Γ_eV": {"r²SCAN": 5.6, "r²SCAN+rVV10": 5.43, "PBEsol": 5.04, "HSE06": 6.34, "DD-PBE0": 8.67}}, "definitions": "An energy of solution is that of moving one atom from its own crystal (fcc Pd, relaxed in each semilocal method on a dense mesh), or from the vacuum, to the lowest site found in a cell. Any electrons go to or from the middle of that method's gap. A real contact sets another Fermi level, and each eV higher adds the charge × 1 eV, so a negative energy needn't mean that the metal dissolves. A charge is the whole cell's, and needn't be the guest's oxidation state. Its images are corrected by Kumagai and Oba's scheme. Charges from −1 to +2 were tried. A learned potential relaxed over 100 starts in a cell, in its voids and its bonds, and at each charge r²SCAN relaxed the lowest few and some others. The guest replaces no atom, so a slow reaction with the film could end lower. A charge has values only if r²SCAN leaves no loose electron, hole or spin in the film in at least half of the cells, though the film's own bonds may take up or give a pair of electrons. A level under 0 or over the gap lies in a band. Two of the film's atoms count as bonded up to 0.33 Å over their covalent radii's sum, unless both are Si, Ge, B or P and they share two or more N, O or C neighbours. A bond is listed as broken or made only if their distance also changes by over 0.5 Å, and a metal's contacts with metals, Si or Ge aren't listed.", "stablest_charge_at_mid-gap": {"r²SCAN": "0", "r²SCAN+rVV10": "0", "PBEsol": "0", "HSE06": "0", "DD-PBE0": "+1"}, "its_mean_energy_of_solution_eV": {"from_its_crystal": {"r²SCAN": 2.29, "r²SCAN+rVV10": 2.31, "PBEsol": 2.34}, "from_the_free_atom": {"r²SCAN": -1.81, "r²SCAN+rVV10": -2.13, "PBEsol": -2.1, "HSE06": -0.9, "DD-PBE0": -0.55}}, "references'_moments_μB": {"an_atom_of_its_crystal": {"r²SCAN": 0.4, "r²SCAN+rVV10": 0.4, "PBEsol": 0.2}}, "mean_charge_levels_over_the_valence_edge_eV": {"r²SCAN": {"+2/+1": -0.12, "+1/0": 1.65, "0/−1": 4.63}, "r²SCAN+rVV10": {"+2/+1": -0.12, "+1/0": 1.65, "0/−1": 4.63}, "PBEsol": {"+2/+1": 0.14, "+1/0": 0.99, "0/−1": 4.43}, "HSE06": {"+2/+1": 0.23, "+1/0": 2.5, "0/−1": 5.17}, "DD-PBE0": {"+2/+1": 1.09, "+1/0": 4.35, "0/−1": 6.5}}, "methods_agree_on": {"the_stablest_charge": false, "the_sign_from_its_crystal": true, "the_sign_from_the_free_atom": true}, "by_charge": {"−1": {"mean_from_its_crystal_eV": {"r²SCAN": 4.12, "r²SCAN+rVV10": 4.23, "PBEsol": 4.25}, "mean_from_the_free_atom_eV": {"r²SCAN": 0.03, "r²SCAN+rVV10": -0.21, "PBEsol": -0.19, "HSE06": 1.1, "DD-PBE0": 1.62}, "r²SCAN_lowest_sites": {"cell 1": {"from_its_crystal_eV": 4.02, "charge_correction_in_that_eV": 0.47, "film's_bonds_changed": {"broken": {"C–H": 1}}, "neighbours_Å": "H 1.61, C 2.25", "guest's_Bader_charge_e": 0.12, "cell's_moment_μB": 1.0, "guest's_Hirshfeld_moment_μB": 0.71, "highest_filled_level": {"over_the_film's_valence_edge_eV": 3.29, "share_on_the_guest": 0.56}, "lowest_empty_level": {"over_the_film's_valence_edge_eV": 4.46, "share_on_the_guest": 0.61}, "atoms_within_3.6_Å_of_the_guest_xyz": "H -1.40 0.16 -0.79; C 2.01 -0.09 1.00; H -1.45 -0.57 1.79; H 2.78 -0.40 0.28; O 1.31 2.56 0.10; Si 1.94 1.67 1.35; H -1.25 2.34 1.23; H 2.54 0.70 -1.72; O -1.02 -2.99 0.15; Si 1.78 -1.24 2.36; C -1.70 -1.47 2.39; H 1.27 1.00 -2.87; O 0.95 -2.61 1.94; Si -0.64 -2.87 1.76; O 0.97 1.97 2.64; C 2.16 1.44 -2.43"}, "cell 2": {"from_its_crystal_eV": 4.13, "charge_correction_in_that_eV": 0.48, "film's_bonds_changed": {"broken": {"Si–C": 1}}, "neighbours_Å": "C 2.11, H 2.13, Si 2.25", "guest's_Bader_charge_e": -0.45, "cell's_moment_μB": 1.0, "guest's_Hirshfeld_moment_μB": 0.43, "highest_filled_level": {"over_the_film's_valence_edge_eV": 4.99, "share_on_the_guest": 0.36}, "lowest_empty_level": {"over_the_film's_valence_edge_eV": 5.88, "share_on_the_guest": 0.37}, "atoms_within_3.6_Å_of_the_guest_xyz": "C -1.66 0.46 1.21; H 2.12 0.01 -0.21; Si -0.92 -1.76 -1.06; H 1.54 1.57 -0.87; H -2.50 0.31 0.53; H -1.56 1.52 1.47; C 2.44 0.94 -0.73; O -0.95 -3.11 -0.03; Si -1.83 -0.58 2.67; O -2.58 -1.54 -1.33; H -0.92 2.89 -1.66; O -1.31 -2.12 2.46; O 1.56 0.44 3.16"}, "cell 3": {"from_its_crystal_eV": 4.22, "charge_correction_in_that_eV": 0.48, "film's_bonds_changed": {"broken": {"C–H": 1}}, "neighbours_Å": "H 1.59, C 2.12", "guest's_Bader_charge_e": -0.03, "cell's_moment_μB": 1.0, "guest's_Hirshfeld_moment_μB": 0.59, "highest_filled_level": {"over_the_film's_valence_edge_eV": 4.02, "share_on_the_guest": 0.43}, "lowest_empty_level": {"over_the_film's_valence_edge_eV": 5.24, "share_on_the_guest": 0.5}, "atoms_within_3.6_Å_of_the_guest_xyz": "H -0.96 0.39 1.20; C -0.63 -0.57 -1.94; H 0.42 -1.44 2.13; H -1.54 0.01 -2.13; H -2.14 2.07 -0.25; Si 0.69 0.02 -3.03; O 2.18 -0.04 -2.31; H 1.93 1.11 2.45; Si -1.03 -2.33 -2.16; H -2.11 -1.54 2.13"}}}, "0": {"mean_from_its_crystal_eV": {"r²SCAN": 2.29, "r²SCAN+rVV10": 2.31, "PBEsol": 2.34}, "mean_from_the_free_atom_eV": {"r²SCAN": -1.81, "r²SCAN+rVV10": -2.13, "PBEsol": -2.1, "HSE06": -0.9, "DD-PBE0": -0.54}, "r²SCAN_lowest_sites": {"cell 1": {"from_its_crystal_eV": 2.29, "film's_bonds_changed": {"broken": {"Si–C": 1}}, "neighbours_Å": "C 2.01, Si 2.24, O 2.27", "guest's_Bader_charge_e": -0.33, "cell's_moment_μB": 0, "highest_filled_level": {"over_the_film's_valence_edge_eV": 1.59, "share_on_the_guest": 0.67}, "lowest_empty_level": {"over_the_film's_valence_edge_eV": 5.07, "share_on_the_guest": 0.35}, "atoms_within_3.6_Å_of_the_guest_xyz": "C 1.10 -0.20 -1.67; Si -1.79 0.00 -1.35; O -1.15 0.00 1.96; H 2.10 0.04 -1.27; H -0.04 -2.62 -0.23; H 0.89 0.52 -2.46; O -2.91 0.15 -0.12; Si -2.69 -0.36 1.41; Si 1.03 -1.94 -2.29; O -2.10 -1.41 -2.16; C 0.58 -3.17 -0.95"}, "cell 2": {"from_its_crystal_eV": 2.18, "film's_bonds_changed": {"broken": {"Si–C": 1}}, "neighbours_Å": "C 2.03, Si 2.21, O 2.53", "guest's_Bader_charge_e": -0.31, "cell's_moment_μB": 0, "highest_filled_level": {"over_the_film's_valence_edge_eV": 1.52, "share_on_the_guest": 0.74}, "lowest_empty_level": {"over_the_film's_valence_edge_eV": 4.92, "share_on_the_guest": 0.35}, "atoms_within_3.6_Å_of_the_guest_xyz": "C -1.38 0.85 -1.22; Si 0.66 -1.36 -1.61; H -1.96 1.41 -0.48; O 2.10 -0.64 1.26; H -0.84 1.58 -1.84; O -1.47 0.28 2.46; O 1.60 -2.33 -0.66; O 0.94 1.03 2.86; O 1.57 -0.66 -2.76; Si 2.80 -1.80 0.32; O -2.89 -1.45 1.06; Si -2.54 -0.07 -2.30; O -0.28 -2.38 -2.49; Si 2.00 -0.23 2.87; H 2.58 2.30 0.91"}, "cell 3": {"from_its_crystal_eV": 2.39, "film's_bonds_changed": {"broken": {"Si–C": 1}}, "neighbours_Å": "C 2.05, Si 2.20, O 2.35, O 2.42", "guest's_Bader_charge_e": -0.37, "cell's_moment_μB": 0, "highest_filled_level": {"over_the_film's_valence_edge_eV": 1.55, "share_on_the_guest": 0.58}, "atoms_within_3.6_Å_of_the_guest_xyz": "C 1.97 0.56 0.11; Si -0.49 2.07 0.58; O -2.27 -0.63 0.04; O 1.24 -2.06 0.31; H 2.33 0.64 -0.92; Si 2.33 -1.01 0.94; H 2.24 1.46 0.66; O -2.08 1.83 1.04; Si -2.65 0.35 1.32; O -1.01 -2.80 -0.75; O 0.29 2.69 1.89; H -0.92 2.72 -1.67; Si -2.45 -2.24 -0.27; O -2.02 -0.28 2.65; Si 0.43 -3.33 -0.23; C -0.50 3.26 -0.82; O 2.28 -0.93 2.58; H 1.28 -1.50 -3.00"}}}, "+1": {"mean_from_its_crystal_eV": {"r²SCAN": 3.43, "r²SCAN+rVV10": 3.37, "PBEsol": 3.87}, "mean_from_the_free_atom_eV": {"r²SCAN": -0.66, "r²SCAN+rVV10": -1.07, "PBEsol": -0.58, "HSE06": -0.23, "DD-PBE0": -0.55}, "r²SCAN_lowest_sites": {"cell 1": {"from_its_crystal_eV": 3.23, "charge_correction_in_that_eV": 0.42, "film's_bonds_changed": "none", "neighbours_Å": "O 2.27, O 2.29, O 2.35, O 2.40", "guest's_Bader_charge_e": 0.65, "cell's_moment_μB": 1.0, "guest's_Hirshfeld_moment_μB": 0.82, "highest_filled_level": {"over_the_film's_valence_edge_eV": 0.01, "share_on_the_guest": 0.92}, "lowest_empty_level": {"over_the_film's_valence_edge_eV": 1.77, "share_on_the_guest": 0.79}, "atoms_within_3.6_Å_of_the_guest_xyz": "O -0.54 2.15 0.52; O -0.06 -2.26 -0.36; O 2.16 0.53 -0.77; O -2.20 0.25 0.92; Si -2.17 1.86 0.51; Si 1.32 -2.48 -1.22; H -0.09 -1.93 2.51; Si -2.04 -0.54 2.38; O 1.30 -1.56 -2.55; O 2.56 -2.00 -0.29; C -1.13 -2.14 2.21; Si 0.74 3.18 0.42; Si 3.31 -0.56 -0.26; O 1.29 3.01 -1.09; Si -0.85 -3.27 0.76; Si 2.35 1.92 -1.70; O -2.77 1.97 -1.00; O -1.26 0.53 3.31"}, "cell 2": {"from_its_crystal_eV": 3.73, "charge_correction_in_that_eV": 0.43, "film's_bonds_changed": "none", "neighbours_Å": "O 2.12, O 2.13", "guest's_Bader_charge_e": 0.66, "cell's_moment_μB": 1.0, "guest's_Hirshfeld_moment_μB": 0.84, "lowest_empty_level": {"over_the_film's_valence_edge_eV": 0.58, "share_on_the_guest": 0.79}, "atoms_within_3.6_Å_of_the_guest_xyz": "O -1.49 -0.66 -1.36; O 1.57 0.36 1.39; H -1.87 -1.28 1.55; H 2.21 -1.10 -1.21; H 1.96 1.67 -1.19; Si 2.46 -1.04 1.17; O 1.38 -2.23 1.42; Si -1.99 -2.15 -0.75; O -0.60 -3.03 -0.77; H -2.16 2.24 0.66; O -0.11 0.62 -3.18; Si 1.18 0.92 2.93; C 3.09 -1.02 -0.56; Si -1.40 -0.35 -3.00; C -2.54 -1.97 1.00; O 0.19 2.14 2.61"}, "cell 3": {"from_its_crystal_eV": 3.34, "charge_correction_in_that_eV": 0.42, "film's_bonds_changed": "none", "neighbours_Å": "O 2.19, O 2.39, O 2.40", "guest's_Bader_charge_e": 0.67, "cell's_moment_μB": 1.0, "guest's_Hirshfeld_moment_μB": 0.84, "highest_filled_level": {"over_the_film's_valence_edge_eV": -0.13, "share_on_the_guest": 0.87}, "lowest_empty_level": {"over_the_film's_valence_edge_eV": 1.25, "share_on_the_guest": 0.79}, "atoms_within_3.6_Å_of_the_guest_xyz": "O 0.20 -1.68 -1.40; O 0.09 0.79 2.25; O 0.60 1.69 -1.59; H 0.62 -2.22 1.29; H -1.13 -2.00 1.56; O 2.31 -0.41 1.70; O -2.36 0.72 1.53; C -0.36 -2.71 1.19; Si -0.59 -3.01 -0.65; Si 1.69 -1.64 -2.12; H -2.49 -1.71 -1.23; Si 2.13 1.30 -2.13; Si 1.50 0.24 2.95; Si 3.27 -0.40 0.36; Si -1.43 1.15 2.78; O -1.81 2.62 -1.20; O 1.94 -0.19 -2.80; C 3.17 1.21 -0.59; H 2.89 2.03 0.08; Si -0.51 2.82 -2.13; C 2.94 -1.86 -0.78"}}}, "+2": {"mean_from_its_crystal_eV": {"r²SCAN": 6.35, "r²SCAN+rVV10": 6.21, "PBEsol": 6.24}, "mean_from_the_free_atom_eV": {"r²SCAN": 2.25, "r²SCAN+rVV10": 1.77, "PBEsol": 1.8, "HSE06": 2.72, "DD-PBE0": 2.7}, "r²SCAN_lowest_sites": {"cell 1": {"from_its_crystal_eV": 6.46, "charge_correction_in_that_eV": 1.62, "film's_bonds_changed": {"broken": {"Si–C": 1}}, "neighbours_Å": "C 2.01, O 2.15, O 2.31, O 2.41", "guest's_Bader_charge_e": 0.67, "cell's_moment_μB": 0, "highest_filled_level": {"over_the_film's_valence_edge_eV": -1.46, "share_on_the_guest": 0.83}, "lowest_empty_level": {"over_the_film's_valence_edge_eV": 0.69, "share_on_the_guest": 0.45}, "atoms_within_3.6_Å_of_the_guest_xyz": "C -0.75 1.50 -1.11; O 1.50 1.41 0.65; O -1.14 -1.05 -1.71; O 0.05 -2.05 1.27; H -1.67 1.67 -0.54; H -0.11 2.39 -1.09; Si -0.72 0.34 -2.52; O 0.75 0.09 -3.11; O 0.70 0.81 3.02; O -2.48 -1.54 1.39; Si 1.26 2.05 2.17; O 0.44 -2.99 -1.20; Si -1.25 -2.09 2.30; Si 0.69 -3.31 0.37; O -2.76 1.04 1.79; Si 2.63 2.22 -0.33; Si -0.79 -2.62 -2.17; O 2.41 1.74 -1.85"}, "cell 2": {"from_its_crystal_eV": 6.65, "charge_correction_in_that_eV": 1.6, "film's_bonds_changed": {"broken": {"Si–C": 2}, "made": {"Si–O": 1}}, "neighbours_Å": "C 2.04, C 2.07, O 2.33, Si 2.41", "guest's_Bader_charge_e": 0.17, "cell's_moment_μB": 0, "lowest_empty_level": {"over_the_film's_valence_edge_eV": 0.81, "share_on_the_guest": 0.36}, "atoms_within_3.6_Å_of_the_guest_xyz": "C 0.55 1.82 0.72; C -0.53 0.69 -1.88; O -0.39 -2.29 0.07; Si -2.14 0.60 0.92; H -1.00 -0.20 -2.31; H 1.62 1.88 0.55; H 0.07 2.68 0.26; H -1.21 1.54 -1.87; Si 1.21 1.08 -2.26; H 2.22 -1.59 0.60; O -2.53 -0.96 0.84; Si 0.04 1.48 2.46; H 1.79 -1.34 -1.93; O 0.80 0.07 2.86; O -1.58 1.14 2.34; C 2.33 -0.40 -2.05; Si -1.88 -2.47 0.80; H 3.13 -0.32 -1.31; O 1.48 2.59 -1.76; Si 0.80 -3.49 0.02"}, "cell 3": {"from_its_crystal_eV": 5.93, "charge_correction_in_that_eV": 1.35, "film's_bonds_changed": {"broken": {"Si–C": 1}, "made": {"Si–O": 1}}, "neighbours_Å": "C 1.98, O 2.18, O 2.32", "guest's_Bader_charge_e": 0.55, "cell's_moment_μB": 0, "highest_filled_level": {"over_the_film's_valence_edge_eV": -1.46, "share_on_the_guest": 0.69}, "lowest_empty_level": {"over_the_film's_valence_edge_eV": 1.07, "share_on_the_guest": 0.47}, "atoms_within_3.6_Å_of_the_guest_xyz": "C 0.05 -1.79 -0.83; O 1.15 -0.64 1.73; O -0.46 0.25 -2.26; H -0.86 1.16 1.83; H -1.01 -2.09 -0.81; H 0.64 -2.44 -0.21; C -0.02 1.84 2.00; Si 0.56 -1.07 -2.46; H 0.00 2.60 1.20; Si 1.60 0.94 2.22; H 2.33 0.65 -2.33; H 3.09 1.48 0.32; C 2.27 -0.38 -2.69; H -2.54 2.25 1.11"}}}}, "doubts": ["Some of these results are doubtful; see the notes after them."], "notes_on_the_results": {"doubts": ["At charge +2, the cells' sites rank quite differently in DD-PBE0 than in r²SCAN, so the mean there is probably too high, and its levels unsure."]}, "run_times": ["the guest's starting places, by geometry alone, 3 runs: 9 to 13 s each on 4 vCPUs (AMD EPYC 9755).", "relaxations with a learned potential, and not DFT, 24 runs (129 atoms): 5 to 32 s each on one shared H100.", "relaxations at each charge, in r²SCAN at the searches' cutoff, in our DFT code, 3 runs (129 atoms): 135 to 175 s each on one H100.", "single points in r²SCAN, then r²SCAN+rVV10, then PBEsol, with the search for lower states, in our DFT code, 15 runs (128 to 129 atoms): 62 to 244 s each on 8 vCPUs (AMD EPYC, AMD EPYC 9755).", "single points in HSE06, then DD-PBE0, with the search for lower states, in our DFT code, 3 runs (128 atoms): 14 to 16 s each on one H200.", "single points in HSE06, then DD-PBE0, with the search for lower states, in our DFT code, 8 runs (129 atoms): 647 to 1,033 s each on 16 vCPUs (AMD EPYC 9755, Intel Xeon 6975P-C, Intel Xeon Platinum 8488C).", "relaxations of the film with the guest taken out, in r²SCAN at the searches' cutoff, in our DFT code, 3 runs (128 atoms): 302 to 385 s each on 4 vCPUs (AMD EPYC 9755).", "single points in r²SCAN, with the search for lower states, in our DFT code (128 atoms): 99 s on 8 vCPUs (AMD EPYC 9755).", "single points in HSE06, then DD-PBE0, with the search for lower states, in our DFT code, 4 runs (129 atoms): 31 to 40 s each on one H100.", "the free atom in r²SCAN, in our DFT code (1 atoms): 465 s on 8 vCPUs (AMD EPYC).", "the free atom in r²SCAN+rVV10, in our DFT code (1 atoms): 400 s on 8 vCPUs (AMD EPYC).", "the free atom in PBEsol, in our DFT code (1 atoms): 123 s on 8 vCPUs (AMD EPYC).", "the free atom in HSE06, in our DFT code (1 atoms): 120 s on 8 vCPUs (AMD EPYC).", "the free atom in DD-PBE0, in our DFT code (1 atoms): 174 s on 8 vCPUs (AMD EPYC 9755).", "the guest's own crystal, relaxed in r²SCAN, in our DFT code (1 atoms): 10 s on 8 vCPUs (AMD EPYC).", "the guest's own crystal, relaxed in r²SCAN+rVV10, in our DFT code (1 atoms): 13 s on 8 vCPUs (AMD EPYC).", "the guest's own crystal, relaxed in PBEsol, in our DFT code (1 atoms): 11 s on 8 vCPUs (AMD EPYC)."]}